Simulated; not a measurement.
{"formula": "Cu2HgSnTe4", "space_group": "I-42m", "property": "core-level shift in X-ray photoemission", "of": {"line": "Cu 2p", "reference": "copper, in space group 225"}, "method": {"name": "r²SCAN without spin–orbit coupling, with a core electron taken out of one atom in a supercell of 64 atoms, and the valence electrons relaxed (ΔSCF). Our own script subtracts the reference crystal's result", "program": "VASP 6.6.1", "known_error": "In our tests on 43 lines of metals it missed the measured shifts by 0.3 eV on average, and Pd's and Pt's in intermetallics were about 0.6 too high."}, "notes": ["A positive shift is a higher binding energy than the reference's. The initial-state part is from the level's depth in the ground state, and the screening part is positive where the hole is screened less well than in the reference. Satellites, vibrations and surfaces are left out.", "The level's depth is from the crystal's own cell, and the screening part from two runs of the supercell with the same settings, with the hole and without. There the hole's atom is a species of its own, and the others may have softer PAW files.", "The reference was calculated at its measured structure.", "The remaining notes are on the crystal's structure and ground state.", "r²SCAN+rVV10 puts Cu's and Ag's filled d levels too high, so such a compound's gap is typically 0.6 to 1.1 eV too narrow, and can close."], "caution": "Some of these results are doubtful; see the notes after them.", "structure": {"cell": {"a": 6.222, "c": 12.291}, "sites": [["Cu", "4d", 0, 0.5, 0.25], ["Hg", "2a", 0, 0, 0], ["Sn", "2b", 0, 0, 0.5], ["Te", "8i", 0.2476, 0.2476, 0.3574]], "relaxed_in": "r²SCAN+rVV10", "starting_structure": "a calculated one from the Materials Project"}, "values": {"binding_energy_from_the_fermi_level_eV": 932.62, "binding_energy_shift_eV": -0.08, "initial_state_part_eV": -0.71, "screening_part_eV": 0.63, "counted_from": "the Fermi level", "reference_counted_from": "the Fermi level"}, "ground_state": {"method": "r²SCAN+rVV10", "program": "our DFT code", "energy_above_hull_meV_per_atom": 2, "magnetic_order": "none"}, "notes_on_the_results": {"notes": ["The crystal has too few states at the Fermi level to take the hole's electron, so the supercell is left charged, with no correction for that. The energies may be too low by 0.1 to 0.3 eV."]}, "run_times": {"this_property": ["VASP, r²SCAN ground state with its core levels, 2 runs: 18 s (1 atom, 26×26×26 k-mesh) and 67 s (8 atoms, 392 k-points) on 16 vCPUs (AMD EPYC).", "VASP, r²SCAN ΔSCF core-level binding energy from a ground state and a core-hole run, 3 runs: from 3.9 min (27 atoms, 4×4×4 k-mesh) to 32 min (64 atoms, 16 k-points) on 16 vCPUs (AMD EPYC), summing to 54 min.", "Together these used 15 vCPU-hours.", "Its runs, timed or not, include those on its reference."]}}